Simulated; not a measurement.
{"formula": "K5TcO6", "space_group": "C2/m", "property": "orbital make-up of the electronic states", "method": {"name": "r²SCAN, with Löwdin's projections of the states", "program": "our DFT code", "known_error": "In our tests on 61 crystals, our DFT code and VASP agreed within 0.05 eV on a centre and 1 point on a share nine times in ten, but another choice of orbitals often changes a share by 10 to 60% of itself, and typically moves a centre by 0.1 eV, or by 0.3 for an early metal's d and 0.7 for a metal's p."}, "notes": ["Our DFT code projects the states on free atoms' orbitals, made orthogonal by Löwdin's method, and our own script averages over energy, so counts and shares are approximate.", "A shell's centre is the mean energy of the middle 80% of its filled states, over all its element's atoms, and its marks are the means around their 10% and 90% points. Its count includes its share of the bonds, so a formally empty shell has one too.", "What a shell has below the lowest energy that is counted, as in the 2s bands of N, O and F, is left out, so its count can be short.", "Energies are from the valence-band top, and states are counted down to −12 eV, or −17 for K 3p. A shell may have gaps between its marks, so its centre is a mean and needn't be a level. Weight in a distant band can pull a mark far out, and the centre too.", "The shares of the highest filled and the lowest empty state are means over any states that are degenerate with them. Those within 0.3 eV can differ, since a flatter band nearby can outweigh that state.", "The rest of the states lies in shells that aren't named, such as most elements' outer s, or in no orbital, as between the atoms. Most metals' empty p shells aren't projected on, so their neighbours' counts and shares take in part of that weight.", "The remaining notes are on the crystal's structure and ground state.", "The gap in r²SCAN is typically 20 to 30% too narrow, by our tests."], "structure": {"cell": {"a": 6.319, "b": 10.827, "c": 6.153, "beta": 110.63}, "sites": [["K", "2a", 0, 0, 0], ["K", "4g", 0, 0.3326, 0], ["K", "4h", 0, 0.1664, 0.5], ["Tc", "2d", 0, 0.5, 0.5], ["O", "4i", 0.319, 0, 0.6876], ["O", "8j", 0.1874, 0.376, 0.6927]], "relaxed_in": "r²SCAN", "starting_structure": "a calculated one from the Open Quantum Materials Database"}, "values": {"filled_shells": {"K 3p": {"electrons_per_atom": 5.9, "centre_eV": -12.28, "lower_mark_eV": -12.8, "upper_mark_eV": -11.8}, "Tc 4d": {"electrons_per_atom": 4.2, "centre_eV": -4.2, "lower_mark_eV": -4.6, "upper_mark_eV": -3.9}, "O 2p": {"electrons_per_atom": 5.0, "centre_eV": -1.48, "lower_mark_eV": -4.2, "upper_mark_eV": -0.1}}, "shares_within_0.3_eV_of_the_valence_band_top_percent": {"O 2p": 97, "the rest": 3}, "shares_within_0.3_eV_of_the_conduction_band_bottom_percent": {"Tc 4d": 51, "O 2p": 42, "the rest": 7}, "shares_of_the_highest_filled_state_percent": {"O 2p": 98, "the rest": 2}, "shares_of_the_lowest_empty_state_percent": {"Tc 4d": 52, "O 2p": 36, "the rest": 11}}, "ground_state": {"method": "r²SCAN", "program": "our DFT code", "energy_above_hull_meV_per_atom": 0, "magnetic_order": "none"}, "notes_on_the_results": {"notes": ["The highest energy at which K 3p holds most of the states is −11.64 eV, and the next band begins 6.95 eV above that."]}, "run_times": {"this_property": ["Our DFT code, r²SCAN single point with density of states (12 atoms, 5×5×5 k-mesh, 1,210-point k-mesh for the density of states): 44 s on 16 vCPUs (Intel Xeon)."]}}